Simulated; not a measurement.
{"formula": "BaMgGe", "space_group": "P2_13", "property": "Bader charges", "method": {"name": "r²SCAN, with Bader's analysis of the density", "program": "our DFT code", "known_error": "In our tests on over 100 crystals, our DFT code's and VASP's mean charges of an element differed by 0.01 e in the median, and by about 0.3 e at most, in perchlorates, where our DFT code's match a calculation with all the electrons."}, "notes": ["A Bader charge is not an oxidation state: in a salt it's usually smaller, and in an alloy it also counts how the atoms share the space.", "Our own script averages the atoms' charges, and gives any maximum of the density on a bond between two like atoms of a non-metal or metalloid to those atoms."], "caution": "The crystal's structure or ground state is in some doubt; see the notes after the results.", "structure": {"cell": {"a": 7.267}, "sites": [["Ba", "4a", 0.0849, 0.0849, 0.0849], ["Mg", "4a", 0.3988, 0.3988, 0.3988], ["Ge", "4a", 0.8091, 0.8091, 0.8091]], "relaxed_in": "r²SCAN", "starting_structure": "a calculated one from the Alexandria database"}, "values": {"mean_charges_e": {"Ba": 1.2, "Mg": 1.36, "Ge": -2.56}, "mean_basin_volumes_Å3": {"Ba": 32.3, "Mg": 10.9, "Ge": 52.7}}, "ground_state": {"method": "r²SCAN", "program": "our DFT code", "energy_above_hull_meV_per_atom": 79, "magnetic_order": "none"}, "notes_on_the_results": {"notes": ["The remaining notes are on the crystal's structure and ground state.", "The crystal lies 79 meV per atom above another structure of this formula, a measured one (COD 9008328) in space group P4/nmm.", "At its size, the gap in r²SCAN is typically 20 to 40% too narrow, by our tests, and can be under half the real one."]}, "run_times": {"this_property": ["Our DFT code, r²SCAN single point with Bader charges (12 atoms, 5×5×5 k-mesh): 19 s on 4 vCPUs (AMD EPYC)."]}}